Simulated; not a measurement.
{"formula": "C", "space_group": "Fd-3m", "property": "a dopant's or impurity's charge states, levels and formation energy", "of": {"defect": "Ag on C's site"}, "series": ["Guests on C's site in C (Fd-3m)", "Ag on C's site in different crystals"], "results": {"r²SCAN": {"method": {"name": "r²SCAN supercell at one k-point, searched from several starting structures in PBEsol, corrected for its size, and set against HSE06's band edges, with the energies of the states that are stable or nearly so from a larger supercell of 280 atoms", "program": "VASP 6.6.1 for the supercells and the alignment of the band edges, and our DFT code for the host's permittivities, gap in HSE06 and competing phases, with our own scripts for the search, the relaxations and the size correction", "known_error": "As it's run here, against 33 measured levels of 4d and 5d metals on a site (21 in Si or Ge), this method was 0.18 eV off on average, or 14% of the gap (35% at worst), and mostly too high, where guessing mid-gap is 26% off. Any that it didn't find in the gap (5) count as at its edge. That passed our mark. The tests of the method as it's run here weren't blind: the calculation, and our rules for which values count, were refined after results on those cases had been seen, though nothing was fitted to them. Formation energies were checked only for 8 interstitial 3d metals in Si, and were 0.43 eV (16%) from measured ones on average, and mostly too low.", "formation_energies": "They are VASP's, all lowered by 0.05 eV, which is our DFT code's difference from it on single points at a charge of 0, each with its own elements. That is because VASP's PAW files here are lighter."}, "values": {"host_band_gap_in_HSE06_eV": 5.3, "stable_charges": [2, 1, 0, -1, -2], "transition_levels": [{"charges": "+2/+1", "above_valence_band_eV": 0.6, "below_conduction_band_eV": 4.69}, {"charges": "+1/0", "above_valence_band_eV": 1.64, "below_conduction_band_eV": 3.66}, {"charges": "0/-1", "above_valence_band_eV": 3.51, "below_conduction_band_eV": 1.79}, {"charges": "-1/-2", "above_valence_band_eV": 4.54, "below_conduction_band_eV": 0.76}], "formation_energy_with_fermi_level_at_valence_band_top_eV": {"+3": 13.05, "+2": 12.46, "+1": 13.07, "0": 14.71, "-1": 18.21, "-2": 22.75, "-3": 28.68}, "formation_energy_with_fermi_level_in_mid_gap_eV": 14.71, "growth_for_these_energies": {"favours_the_defect": "most", "chemical_potentials_from_elements_at_0_K_eV": {"Ag": 0.0, "C": 0.12}, "in_equilibrium_with": ["elemental Ag"]}, "unpaired_electrons": {"+2": 1, "+1": null, "0": 3, "-1": 2, "-2": 1}, "capture_of_a_carrier": {"charge_before": -1, "captures": "hole", "zero_phonon_line_eV": 3.51, "relaxation_energy_eV": 0.14, "mean_phonon_energy_meV": 103, "huang_rhys_factor": null, "classical_barrier_to_nonradiative_capture_eV": 19.84, "emission_peak_if_radiative_eV": 3.36, "emission_width_at_300_K_eV": 0.29}}, "bader_charges": {"method": "Bader's partition of r²SCAN's density in our DFT code, on VASP's structures and spins, in units of e. They are usually much smaller than formal charges.", "by_the_cell's_charge": {"+2": {"guest": 0.66, "atom_that_it_replaces": 0.0, "nearest_neighbours": [{"element": "C", "count": 4, "mean_charge": -0.15, "in_the_perfect_crystal": 0.0}]}, "+1": {"guest": 0.62, "atom_that_it_replaces": 0.0, "nearest_neighbours": [{"element": "C", "count": 4, "mean_charge": -0.16, "in_the_perfect_crystal": 0.0}]}, "0": {"guest": 0.55, "atom_that_it_replaces": 0.0, "nearest_neighbours": [{"element": "C", "count": 4, "mean_charge": -0.17, "in_the_perfect_crystal": 0.0}]}, "−1": {"guest": 0.49, "atom_that_it_replaces": 0.0, "nearest_neighbours": [{"element": "C", "count": 4, "mean_charge": -0.17, "in_the_perfect_crystal": 0.0}]}, "−2": {"guest": 0.41, "atom_that_it_replaces": 0.0, "nearest_neighbours": [{"element": "C", "count": 4, "mean_charge": -0.18, "in_the_perfect_crystal": 0.0}]}}}, "second_code": {"method": "Our DFT code repeated the stable states in r²SCAN as single points on VASP's structures and spins, with its own PAW files and its own energies of the elements. It then searched each for a lower electronic state, with the spin free and the atoms held. The structures, the band edges, any change in a larger supercell and any hydrogen-like estimate are taken from the first calculation, so those aren't checked.", "levels_above_valence_band": {"(+2/+1)": {"VASP_eV": 0.6, "dft_eV": 0.64, "difference_as_percent_of_the_gap": 0.6}, "(+1/0)": {"VASP_eV": 1.64, "dft_eV": 1.66, "difference_as_percent_of_the_gap": 0.3}, "(0/−1)": {"VASP_eV": 3.51, "dft_eV": 3.52, "difference_as_percent_of_the_gap": 0.2}, "(−1/−2)": {"VASP_eV": 4.54, "dft_eV": 4.54, "difference_as_percent_of_the_gap": 0.0}}, "formation_energy_from_the_elements_in_mid_gap": {"VASP_eV": 14.64, "dft_eV": 14.59, "difference_as_percent": -0.3}, "search_by_charge": {"+2": "It found no state more than 0.05 eV lower.", "+1": "It found no state more than 0.05 eV lower.", "0": "It found no state more than 0.05 eV lower.", "−1": "It found no state more than 0.05 eV lower.", "−2": "It found no state more than 0.05 eV lower."}}}, "HSE06": {"method": {"name": "HSE06 supercell at one k-point, with the atoms relaxed from where r²SCAN left them after a search in PBEsol, and corrected for its size, with r²SCAN's changes of energy in a larger supercell of 280 atoms", "program": "Our DFT code, after the semilocal runs in VASP 6.6.1, with our own scripts for the search, the relaxations and the size correction", "known_error": "As it's run here, against 33 measured levels of 4d and 5d metals on a site (21 in Si or Ge), this method was 0.12 eV off on average, or 10% of the gap (32% at worst), and mostly too high, where guessing mid-gap is 26% off. Any that it didn't find in the gap (6) count as at its edge. That passed our mark. The tests of the method as it's run here weren't blind: the calculation, and our rules for which values count, were refined after results on those cases had been seen, though nothing was fitted to them."}, "values": {"host_band_gap_eV": 5.3, "stable_charges": [2, 1, 0, -1, -2], "transition_levels": [{"charges": "+2/+1", "above_valence_band_eV": 0.38, "below_conduction_band_eV": 4.92}, {"charges": "+1/0", "above_valence_band_eV": 1.42, "below_conduction_band_eV": 3.88}, {"charges": "0/-1", "above_valence_band_eV": 3.37, "below_conduction_band_eV": 1.92}, {"charges": "-1/-2", "above_valence_band_eV": 4.41, "below_conduction_band_eV": 0.89}], "capture_of_a_carrier": {"charge_before": -1, "captures": "hole", "zero_phonon_line_eV": 3.37, "relaxation_energy_eV": 0.14, "mean_phonon_energy_meV": 101, "huang_rhys_factor": 1.4, "classical_barrier_to_nonradiative_capture_eV": 18.5, "emission_peak_if_radiative_eV": 3.23, "emission_width_at_300_K_eV": 0.29}}}, "DD-RSH-CAM": {"method": {"name": "DD-RSH-CAM supercell at one k-point, with the atoms relaxed from where r²SCAN left them after a search in PBEsol, and corrected for its size, with r²SCAN's changes of energy in a larger supercell of 280 atoms", "program": "Our DFT code, after the semilocal runs in VASP 6.6.1, with our own scripts for the search, the relaxations and the size correction", "known_error": "As it's run here, against 31 measured levels of 4d and 5d metals on a site (21 in Si or Ge), this method was 0.17 eV off on average, or 13% of the gap (32% at worst), and mostly too high, where guessing mid-gap is 25% off. Any that it didn't find in the gap (6) count as at its edge. That passed our mark. It gave no value for 2 more. The tests of the method as it's run here weren't blind: the calculation, and our rules for which values count, were refined after results on those cases had been seen, though nothing was fitted to them."}, "values": {"host_band_gap_eV": 5.56, "stable_charges": [2, 1, 0, -1, -2], "transition_levels": [{"charges": "+2/+1", "above_valence_band_eV": 0.58, "below_conduction_band_eV": 4.98}, {"charges": "+1/0", "above_valence_band_eV": 1.6, "below_conduction_band_eV": 3.96}, {"charges": "0/-1", "above_valence_band_eV": 3.58, "below_conduction_band_eV": 1.98}, {"charges": "-1/-2", "above_valence_band_eV": 4.59, "below_conduction_band_eV": 0.97}], "capture_of_a_carrier": {"charge_before": -1, "captures": "hole", "zero_phonon_line_eV": 3.58, "relaxation_energy_eV": 0.14, "mean_phonon_energy_meV": 105, "huang_rhys_factor": 1.3, "classical_barrier_to_nonradiative_capture_eV": 21.46, "emission_peak_if_radiative_eV": 3.44, "emission_width_at_300_K_eV": 0.29}}}}, "agreement": "The functionals r²SCAN, HSE06 and DD-RSH-CAM agree that this defect can turn positive (a donor level) or negative (an acceptor level), and that it is stable at a charge of +2, +1, 0, −1 and −2. A level counts here however deep it is, and needn't dope the crystal. Of the levels that can be compared, (+2/+1) differs most: r²SCAN, HSE06 and DD-RSH-CAM put it 11%, 7% and 10% of the way up their gaps, and differ by 4% of the gap. These results aren't independent: the hybrids start from r²SCAN's structures and spins, or from each other's, and try no other charge, and r²SCAN takes HSE06's band edges.", "formation_energy_from_the_elements_in_mid_gap": {"about": "The guest comes from its element at 0 K, and any atom that it replaces returns to its own, so no compound limits their chemical potentials. The Fermi level is in the middle of HSE06's gap, and each method has its own lowest charge there. The elements have r²SCAN's structures and magnetic orders in each method, but for weak moments and moves worth under 0.05 eV, and any change that r²SCAN found in a larger supercell is added in each. Unless it's noted otherwise, the r²SCAN and rev-vdW-DF2 values are VASP's, shifted by our DFT code's difference from it on single points in r²SCAN. The HSE06 value comes from the same code and supercells as its levels, with no dispersion forces. The rev-vdW-DF2 value comes from single points in VASP on r²SCAN's structures and spins, at each charge within 0.5 eV of the lowest in r²SCAN. HSE06's and rev-vdW-DF2's formation energies haven't been checked against measurements.", "r²SCAN": {"program": "VASP, shifted towards our DFT code", "charge": 0, "energy_eV": 14.59}, "HSE06": {"program": "our DFT code", "charge": 0, "energy_eV": 14.88, "by_charge_with_fermi_level_at_valence_band_top_eV": {"+2": 13.08, "+1": 13.46, "0": 14.88, "−1": 18.25, "−2": 22.66}}, "rev-vdW-DF2": {"program": "VASP, shifted towards our DFT code", "charge": 0, "energy_eV": 14.5}, "agreement": {"on_the_sign": "they agree", "spread_eV": 0.38, "spread_as_percent_of_the_mean_size": 3}}, "explaining_quantities": {"about": "These are for the first supercell, and the charges that came out stable, except those whose energy is only an estimate. Each functional relaxes from the last one's structure, and stops once it's predicted to gain under 8 meV more (16 in r²SCAN, after its first step), so distances may be a few hundredths of an Å off its own minimum, or still the last one's. One k-point can split bonds that should be equal, by as much as 6% for a soft centre in a narrow gap, and so a splitting of that size doesn't show a real distortion. A guest's move off its site may be false too. Orbitals are Kohn–Sham ones at the supercell's one k-point, which misses the band edges, and count from that functional's own valence-band top with no correction for the cell's charge, so they aren't transition levels. The nearest atoms needn't all be bonded.", "host_band_edges_on_r²SCAN's_structure_with_the_mean_potentials_aligned": {"r²SCAN": {"valence_band_top_eV": 0.0, "conduction_band_bottom_eV": 4.33}, "HSE06": {"valence_band_top_eV": -0.6, "conduction_band_bottom_eV": 4.7}}, "host_static_permittivity_in_r²SCAN_principal_values": [5.8, 5.8, 5.8], "r²SCAN": {"moments_and_shares": "within VASP's atomic spheres", "nearest_atoms_of_the_replaced_atom_Å": {"C": [1.54, 1.54, 1.54, 1.54]}, "by_charge": {"+2": {"no_atom_moved_in_this_functional": true, "nearest_atoms_Å": {"C": [1.88, 1.88, 1.9, 1.9]}, "guest_off_its_site_Å": 0.07, "largest_move_of_a_host_atom_Å": 0.38, "the_cell's_moment_μB": 1, "moment_on_the_guest_μB": 0.21, "highest_filled_orbital": {"eV": 0.31, "percent_on_the_guest": 29}, "lowest_empty_orbital": {"eV": 0.98, "percent_on_the_guest": 29}}, "+1": {"is_settled": false, "nearest_atoms_Å": {"C": [1.88, 1.88, 1.9, 1.9]}, "guest_off_its_site_Å": 0.05, "largest_move_of_a_host_atom_Å": 0.38, "the_cell's_moment_μB": 2, "moment_on_the_guest_μB": 0.43, "highest_filled_orbital": {"eV": 1.06, "percent_on_the_guest": 30}, "lowest_empty_orbital": {"eV": 1.57, "percent_on_the_guest": 30}}, "0": {"nearest_atoms_Å": {"C": [1.88, 1.89, 1.9, 1.9]}, "guest_off_its_site_Å": 0.01, "largest_move_of_a_host_atom_Å": 0.35, "the_cell's_moment_μB": 3, "moment_on_the_guest_μB": 0.68, "highest_filled_orbital": {"eV": 1.66, "percent_on_the_guest": 31}, "lowest_empty_orbital": {"eV": 2.49, "percent_on_the_guest": 35}}, "-1": {"nearest_atoms_Å": {"C": [1.87, 1.87, 1.9, 1.9]}, "guest_off_its_site_Å": 0.09, "largest_move_of_a_host_atom_Å": 0.38, "the_cell's_moment_μB": 2, "moment_on_the_guest_μB": 0.47, "highest_filled_orbital": {"eV": 2.53, "percent_on_the_guest": 35}, "lowest_empty_orbital": {"eV": 3.18, "percent_on_the_guest": 35}}, "-2": {"nearest_atoms_Å": {"C": [1.89, 1.89, 1.89, 1.89]}, "guest_off_its_site_Å": 0.04, "largest_move_of_a_host_atom_Å": 0.38, "the_cell's_moment_μB": 1, "moment_on_the_guest_μB": 0.25, "highest_filled_orbital": {"eV": 3.29, "percent_on_the_guest": 35}, "lowest_empty_orbital": {"eV": 3.71, "percent_on_the_guest": 35}}}}, "HSE06": {"moments_and_shares": "Hirshfeld's and Voronoi's, in our DFT code", "nearest_atoms_of_the_replaced_atom_Å": {"C": [1.54, 1.54, 1.54, 1.54]}, "by_charge": {"+2": {"nearest_atoms_Å": {"C": [1.89, 1.89, 1.9, 1.9]}, "guest_off_its_site_Å": 0.07, "largest_move_of_a_host_atom_Å": 0.38, "the_cell's_moment_μB": 1, "moment_on_the_guest_μB": 0.18, "highest_filled_orbital": {"eV": 0.35, "percent_on_the_guest": 15}, "lowest_empty_orbital": {"eV": 1.65, "percent_on_the_guest": 16}}, "+1": {"nearest_atoms_Å": {"C": [1.88, 1.89, 1.89, 1.89]}, "guest_off_its_site_Å": 0.06, "largest_move_of_a_host_atom_Å": 0.38, "the_cell's_moment_μB": 2, "moment_on_the_guest_μB": 0.39, "highest_filled_orbital": {"eV": 1.12, "percent_on_the_guest": 16}, "lowest_empty_orbital": {"eV": 2.3, "percent_on_the_guest": 18}}, "0": {"nearest_atoms_Å": {"C": [1.89, 1.89, 1.89, 1.89]}, "guest_off_its_site_Å": 0.0, "largest_move_of_a_host_atom_Å": 0.35, "the_cell's_moment_μB": 3, "moment_on_the_guest_μB": 0.64, "highest_filled_orbital": {"eV": 1.67, "percent_on_the_guest": 18}, "lowest_empty_orbital": {"eV": 3.26, "percent_on_the_guest": 19}}, "-1": {"nearest_atoms_Å": {"C": [1.87, 1.87, 1.9, 1.9]}, "guest_off_its_site_Å": 0.08, "largest_move_of_a_host_atom_Å": 0.38, "the_cell's_moment_μB": 2, "moment_on_the_guest_μB": 0.46, "highest_filled_orbital": {"eV": 2.66, "percent_on_the_guest": 18}, "lowest_empty_orbital": {"eV": 3.96, "percent_on_the_guest": 20}}, "-2": {"nearest_atoms_Å": {"C": [1.89, 1.89, 1.9, 1.9]}, "guest_off_its_site_Å": 0.05, "largest_move_of_a_host_atom_Å": 0.38, "the_cell's_moment_μB": 1, "moment_on_the_guest_μB": 0.25, "highest_filled_orbital": {"eV": 3.43, "percent_on_the_guest": 19}, "lowest_empty_orbital": {"eV": 4.56, "percent_on_the_guest": 21}}}}, "DD-RSH-CAM": {"moments_and_shares": "Hirshfeld's and Voronoi's, in our DFT code", "nearest_atoms_of_the_replaced_atom_Å": {"C": [1.54, 1.54, 1.54, 1.54]}, "by_charge": {"+2": {"nearest_atoms_Å": {"C": [1.89, 1.89, 1.9, 1.9]}, "guest_off_its_site_Å": 0.07, "largest_move_of_a_host_atom_Å": 0.39, "the_cell's_moment_μB": 1, "moment_on_the_guest_μB": 0.17, "highest_filled_orbital": {"eV": 0.36, "percent_on_the_guest": 14}, "lowest_empty_orbital": {"eV": 2.05, "percent_on_the_guest": 16}}, "+1": {"nearest_atoms_Å": {"C": [1.89, 1.89, 1.89, 1.89]}, "guest_off_its_site_Å": 0.06, "largest_move_of_a_host_atom_Å": 0.38, "the_cell's_moment_μB": 2, "moment_on_the_guest_μB": 0.38, "highest_filled_orbital": {"eV": 1.12, "percent_on_the_guest": 15}, "lowest_empty_orbital": {"eV": 2.69, "percent_on_the_guest": 17}}, "0": {"nearest_atoms_Å": {"C": [1.89, 1.89, 1.89, 1.89]}, "guest_off_its_site_Å": 0.0, "largest_move_of_a_host_atom_Å": 0.35, "the_cell's_moment_μB": 3, "moment_on_the_guest_μB": 0.62, "highest_filled_orbital": {"eV": 1.63, "percent_on_the_guest": 16}, "lowest_empty_orbital": {"eV": 3.67, "percent_on_the_guest": 18}}, "-1": {"nearest_atoms_Å": {"C": [1.88, 1.88, 1.9, 1.9]}, "guest_off_its_site_Å": 0.08, "largest_move_of_a_host_atom_Å": 0.38, "the_cell's_moment_μB": 2, "moment_on_the_guest_μB": 0.45, "highest_filled_orbital": {"eV": 2.67, "percent_on_the_guest": 17}, "lowest_empty_orbital": {"eV": 4.33, "percent_on_the_guest": 18}}, "-2": {"nearest_atoms_Å": {"C": [1.89, 1.89, 1.9, 1.9]}, "guest_off_its_site_Å": 0.05, "largest_move_of_a_host_atom_Å": 0.38, "the_cell's_moment_μB": 1, "moment_on_the_guest_μB": 0.24, "highest_filled_orbital": {"eV": 3.42, "percent_on_the_guest": 18}, "lowest_empty_orbital": {"eV": 4.93, "percent_on_the_guest": 20}}}}}, "structure": {"host": {"relaxed_in": "r²SCAN", "relaxed_by": "our DFT code", "origin_choice": 2, "cell": {"a": 3.56}, "sites": [["C", "8a", 0.125, 0.125, 0.125]], "starting_structure": "a measured one from the Crystallography Open Database"}, "defect_in_r²SCAN": {"supercell_vectors_Å": [[7.119, -7.119, 0.0], [7.119, 0.0, 7.119], [0.0, -7.119, 7.119]], "the_16_nearest_atoms_from_the_guest_by_charge_Å": {"+2": [["C", 1.01, 1.12, -1.12], ["C", 1.01, -1.12, 1.12], ["C", -1.14, -1.07, -1.07], ["C", -1.14, 1.07, 1.07], ["C", 1.74, -1.82, 0.01], ["C", 1.74, 1.82, -0.01], ["C", 1.74, -0.01, 1.82], ["C", 1.74, 0.01, -1.82], ["C", -0.06, -1.8, -1.81], ["C", -0.06, 1.8, 1.81], ["C", -0.06, -1.83, 1.83], ["C", -0.06, 1.83, -1.83], ["C", -1.87, -1.81, 0.0], ["C", -1.87, 1.81, 0.0], ["C", -1.87, 0.0, -1.81], ["C", -1.87, 0.0, 1.81]], "+1, not settled": [["C", -1.14, 1.05, 1.05], ["C", -1.14, -1.06, -1.06], ["C", 1.06, -1.12, 1.11], ["C", 1.06, 1.11, -1.12], ["C", -0.06, 1.79, 1.79], ["C", 1.78, 1.82, -0.02], ["C", 1.78, -0.02, 1.82], ["C", -0.05, -1.8, -1.8], ["C", 1.78, -1.82, 0.01], ["C", 1.78, 0.01, -1.83], ["C", -0.03, -1.83, 1.82], ["C", -0.03, 1.82, -1.83], ["C", -1.87, 1.81, 0.01], ["C", -1.87, 0.01, 1.81], ["C", -1.86, -1.81, -0.01], ["C", -1.86, -0.01, -1.81]], "0": [["C", -1.08, -1.09, -1.09], ["C", -1.09, 1.09, 1.09], ["C", 1.1, 1.09, -1.09], ["C", 1.1, -1.09, 1.1], ["C", -1.81, -0.02, -1.81], ["C", -1.81, -1.81, -0.02], ["C", -0.01, -1.81, -1.81], ["C", -1.81, 1.82, 0.02], ["C", -1.81, 0.02, 1.82], ["C", 1.82, 0.02, -1.82], ["C", -0.01, 1.82, 1.82], ["C", 1.82, -1.82, 0.02], ["C", 0.02, 1.82, -1.82], ["C", 1.82, 1.82, -0.02], ["C", 0.03, -1.82, 1.82], ["C", 1.82, -0.02, 1.82]], "-1": [["C", 0.99, 1.12, -1.13], ["C", 0.99, -1.12, 1.13], ["C", -1.16, 1.07, 1.07], ["C", -1.16, -1.07, -1.07], ["C", 1.72, 1.82, -0.04], ["C", 1.72, -1.82, 0.04], ["C", 1.72, 0.03, -1.82], ["C", 1.73, -0.04, 1.82], ["C", -0.1, -1.81, -1.81], ["C", -0.1, 1.81, 1.81], ["C", -0.06, 1.83, -1.83], ["C", -0.06, -1.83, 1.84], ["C", -1.89, -1.81, -0.02], ["C", -1.89, 1.81, 0.02], ["C", -1.89, -0.02, -1.81], ["C", -1.89, 0.02, 1.81]], "-2": [["C", -1.15, 1.06, 1.07], ["C", -1.15, -1.06, -1.07], ["C", 1.06, 1.1, -1.11], ["C", 1.06, -1.11, 1.11], ["C", 1.78, 1.81, -0.04], ["C", 1.78, -1.81, 0.04], ["C", 1.78, -0.04, 1.82], ["C", 1.78, 0.04, -1.82], ["C", -0.07, 1.8, 1.8], ["C", -0.07, -1.8, -1.8], ["C", -0.01, -1.81, 1.82], ["C", -0.01, 1.81, -1.82], ["C", -1.86, -1.81, -0.02], ["C", -1.86, 1.81, 0.02], ["C", -1.86, -0.02, -1.81], ["C", -1.86, 0.02, 1.81]]}}}, "notes": {"on all the methods": ["Charges from +3 to −3 were calculated, in a supercell of 128 atoms whose images lie 10.1 Å apart. There, at one mean-value k-point, away from Γ, VASP relaxed 43 defect structures with PBEsol, and then, with r²SCAN, the best at each charge that the defect held. A relaxation stops, often at its first step in the second functional, once it is predicted to gain under 4 meV more in the first or 8 meV in the second (16 after its first step), and that gain is counted. One that runs out of steps may have up to 50 meV left. The size correction (after Kumagai and Oba) uses a static permittivity of 5.8. Of the structures in PBEsol, 20 began from random distortions, at charges of +2, +1, 0, −1 and −2. Where PBEsol left other forms near the best there, the lowest few were relaxed in r²SCAN too. That stage found no clearly lower state that is counted.", "Only the nearest neighbours are listed, so longer bonds may be left out.", "Every value leaves out spin–orbit coupling, which in r²SCAN hardly changes the host's gap.", "The host was relaxed with its symmetry kept. On a coarser k-mesh that both codes took, VASP's gap with the supercell's PAW files differs from our DFT code's in HSE06 by −0.018 eV (−0.3%), and in DD-RSH-CAM by −0.009 eV (−0.2%).", "DD-RSH-CAM's share of exact exchange comes from the electronic permittivity in r²SCAN, and wasn't made self-consistent. Fitted to the screening in the random-phase approximation on r²SCAN's bands, its inverse range is 1.68 Å⁻¹.", "The search can still miss a lower structure. In 91 settled defects of a random sample, twelve further random starting structures at each charge that they held lowered the least energy at some Fermi level by over 0.1 eV in 11, in r²SCAN's first supercell. The median of those falls was 0.4 eV (17% of the gap), and the largest 1.9 eV. Counting unstable charges too, 27 of 424 states fell by over 0.1 eV. This record's values include no such further random structures.", "To scale any error here, 0.1 eV is 1.9% of this crystal's gap in HSE06. The tests and other runs of ours that the methods' notes cite mostly used earlier builds of the programs."], "on r²SCAN": ["Aligned by the mean electrostatic potential, HSE06's valence-band top lies 0.60 eV below r²SCAN's, and its conduction-band bottom 0.38 eV above r²SCAN's, whose gap is 4.33 eV with the supercell's settings. Unless it is said below, a deep level stays put while those edges move, so its depth changes by that edge's shift.", "With r²SCAN, VASP also relaxed the states that are stable or nearly so in a larger supercell, of 280 atoms whose images lie 12.8 Å apart, and corrected them likewise. That changed their energies by −0.03 eV at +2, −0.11 eV at +1, −0.36 eV at 0, −0.28 eV at −1 and −0.51 eV at −2. The results include those changes, while the structures and the relaxation that follows a capture are the first cell's. Any other charge takes the change of the nearest one that was repeated. Counting from the valence-band top, the first cell alone gave (+2/+1) at 0.68 eV; (+1/0) at 1.89 eV; (0/−1) at 3.43 eV; (−1/−2) at 4.77 eV. A still larger cell might move (+1/0), (−1/−2) and the formation energy by up to as much again, either way.", "At a charge of −2, with one unpaired electron and 68% of the atoms' spin on one Ag and two C, it has 4 C at 1.89 Å, where C had 4 C at 1.54 Å. At a charge of −1, with two unpaired electrons and 58% of the atoms' spin on one Ag and two C, it has 4 C at 1.87 to 1.90 Å, where C had 4 C at 1.54 Å. At a charge of 0, with three unpaired electrons and 70% of the atoms' spin on one Ag and four C, it has 4 C at 1.89 Å, where C had 4 C at 1.54 Å. At a charge of +1, with two unpaired electrons and 61% of the atoms' spin on one Ag and two C, it has 4 C at 1.89 Å, where C had 4 C at 1.54 Å. At a charge of +2, with one unpaired electron and 67% of the atoms' spin on two C and one Ag, it has 4 C at 1.89 Å, where C had 4 C at 1.54 Å.", "At a charge of −1 the defect can capture a hole from the valence-band top, which frees 3.51 eV. The atoms then move, by 1.0 amu^½ Å in mass-weighted distance, and give 0.14 eV to phonons, so the emission peaks at 3.36 eV. By the forces that set off that motion, the phonons' mean energy is 103 meV. That makes the band 0.29 eV wide at half its height in the cold, and 0.29 eV at 300 K. The two states' parabolas cross 19.8 eV up, which is the classical barrier to capture without light. Any error in HSE06's gap passes into these energies. Stiff modes rule the phonons' mean energy, and far softer ones the atoms' motion, so that Huang–Rhys factor can't be trusted. This isn't the light of a transition within Ag's own d or f shells, which wasn't calculated. In our tests of an earlier version of this method in GaN, emission peaks were 0.15 to 0.9 eV too low, or 4 to 26% of its gap.", "Where Ag has a partly filled d or f shell, its levels are less sure, since r²SCAN misplaces such a shell. The spin isn't settled, since in the first supercell, with no unpaired electrons the charge of +1 lies only about 0.14 eV higher than with two.", "The supercell's shape and volume were held, and the strain around this Ag reaches its images, so the formation energies may be too high or too low.", "The size correction reaches 3.7 eV in the first supercell, so the energy at a charge of +3, +2 and −3 is less sure. HSE06 often makes so wide a gap too narrow, by a few tenths of an eV or, in the widest, by over 2 eV, so levels may lie further from one edge or both than is given, and one just inside the true gap may be missed. The edges' error also passes into the formation energies of charged states, and of those with a shallow or localised carrier.", "The chemical potentials rest on energies at 0 K in r²SCAN, by our DFT code, of the elements, the host and any competing phases, each relaxed within its symmetry and searched for lower magnetic states in small cells. Those phases were picked from lists of known and predicted crystals by earlier calculations and learned potentials' estimates, so one may have been missed. Unmeasured cells that seem to be only the host with a little of the guest weren't counted.", "Carbon's chemical potential is diamond's own, counted from graphite."], "on HSE06": ["Our DFT code then relaxed the perfect cell and nine of the defect's structures in HSE06, on the same lattice. The perfect cell's atoms hardly moved. The valence-band top is the perfect cell's highest level, moved by HSE06's step from its k-point to the true top, and the gap of 5.3 eV is HSE06's by our DFT code.", "At each structure's end our DFT code searched for a lower electronic state, with the net spin free. The atoms were held in that search, so it can miss a state that is lower only once they have moved. For the states that count it found none more than 0.03 eV lower.", "With r²SCAN, VASP also relaxed the states that are stable or nearly so in a larger supercell, of 280 atoms whose images lie 12.8 Å apart, and corrected them likewise. That changed their energies by −0.03 eV at +2, −0.11 eV at +1, −0.36 eV at 0, −0.28 eV at −1 and −0.51 eV at −2. HSE06 wasn't run in that cell, and its energies at those charges are given the same changes. A still larger cell might move a level by up to as much again, either way. Any other charge takes the change of the nearest one that was repeated.", "As the Fermi level rises through the gap, the defect's charge goes from +2 to +1, then 0, then −1, then −2. (+2/+1) lies 0.38 eV above the valence-band top and 4.92 eV below the conduction-band bottom. (+1/0) lies 1.42 eV above the valence-band top and 3.88 eV below the conduction-band bottom. (0/−1) lies 3.37 eV above the valence-band top and 1.92 eV below the conduction-band bottom. (−1/−2) lies 4.41 eV above the valence-band top and 0.89 eV below the conduction-band bottom.", "Counting from the valence-band top, the study from r²SCAN's energies, in the same gap, has (+2/+1) at 0.60 eV; (+1/0) at 1.64 eV; (0/−1) at 3.51 eV; (−1/−2) at 4.54 eV.", "At a charge of −2, with one unpaired electron and 62% of the atoms' spin on one Ag and two C, it has 4 C at 1.89 Å, where C had 4 C at 1.54 Å. At a charge of −1, with two unpaired electrons and 51% of the atoms' spin on one Ag and two C, it has 4 C at 1.87 to 1.90 Å, where C had 4 C at 1.54 Å. At a charge of 0, with three unpaired electrons and 62% of the atoms' spin on one Ag and four C, it has 4 C at 1.89 Å, where C had 4 C at 1.54 Å. At a charge of +1, with two unpaired electrons and 52% of the atoms' spin on one Ag and two C, it has 4 C at 1.89 Å, where C had 4 C at 1.54 Å. At a charge of +2, with one unpaired electron and 59% of the atoms' spin on two C and one Ag, it has 4 C at 1.89 Å, where C had 4 C at 1.54 Å.", "The defect's own relaxation in HSE06 gained 0.01 eV at +3, 0.01 eV at +2, 0.01 eV at +1, 0.01 eV at 0, 0.00 eV at −1, 0.00 eV at −2 and 0.00 eV at −3.", "At a charge of −1 the defect can capture a hole from the valence-band top, which frees 3.37 eV. The atoms then move, by 0.9 amu^½ Å in mass-weighted distance, and give 0.14 eV to phonons, so the emission peaks at 3.23 eV. By the forces that set off that motion, the phonons' mean energy is 101 meV, and so the Huang–Rhys factor is 1.4. That makes the band 0.28 eV wide at half its height in the cold, and 0.29 eV at 300 K. The two states' parabolas cross 18.5 eV up, which is the classical barrier to capture without light. Any error in HSE06's gap passes into these energies. Stiff modes rule the phonons' mean energy, so the Huang–Rhys factor is a lower bound. This isn't the light of a transition within Ag's own d or f shells, which wasn't calculated. This hybrid's light, as it's calculated here, wasn't checked against measurement.", "Where Ag has a partly filled d or f shell, its levels are less sure, since its starting structures and spins come from semilocal functionals, and a hybrid too can misplace such a shell.", "HSE06 often makes so wide a gap too narrow, by a few tenths of an eV or, in the widest, by over 2 eV, so levels may lie further from one edge or both than is given, and one just inside the true gap may be missed."], "on DD-RSH-CAM": ["Our DFT code then relaxed the perfect cell and nine of the defect's structures in DD-RSH-CAM, on the same lattice. The perfect cell's atoms hardly moved. The valence-band top is the perfect cell's highest level, moved by DD-RSH-CAM's step from its k-point to the true top, and the gap of 5.6 eV is DD-RSH-CAM's by our DFT code. DD-RSH-CAM's share of exact exchange falls from 100% at short range to 17% at long range, which is the inverse of the crystal's electronic permittivity, and is half way between at 0.3 Å.", "At each structure's end our DFT code searched for a lower electronic state, with the net spin free. The atoms were held in that search, so it can miss a state that is lower only once they have moved. For the states that count it found none more than 0.03 eV lower.", "With r²SCAN, VASP also relaxed the states that are stable or nearly so in a larger supercell, of 280 atoms whose images lie 12.8 Å apart, and corrected them likewise. That changed their energies by −0.03 eV at +2, −0.11 eV at +1, −0.36 eV at 0, −0.28 eV at −1 and −0.51 eV at −2. DD-RSH-CAM wasn't run in that cell, and its energies at those charges are given the same changes. A still larger cell might move a level by up to as much again, either way. Any other charge takes the change of the nearest one that was repeated.", "As the Fermi level rises through the gap, the defect's charge goes from +2 to +1, then 0, then −1, then −2. (+2/+1) lies 0.58 eV above the valence-band top and 4.98 eV below the conduction-band bottom. (+1/0) lies 1.60 eV above the valence-band top and 3.96 eV below the conduction-band bottom. (0/−1) lies 3.58 eV above the valence-band top and 1.98 eV below the conduction-band bottom. (−1/−2) lies 4.59 eV above the valence-band top and 0.97 eV below the conduction-band bottom.", "Counting from the valence-band top, the study from r²SCAN's energies, in HSE06's gap of 5.3 eV, has (+2/+1) at 0.60 eV; (+1/0) at 1.64 eV; (0/−1) at 3.51 eV; (−1/−2) at 4.54 eV. That puts (+2/+1) 4.69 eV, (+1/0) 3.66 eV, (0/−1) 1.79 eV and (−1/−2) 0.76 eV below HSE06's conduction-band bottom.", "At a charge of −2, with one unpaired electron and 62% of the atoms' spin on one Ag and two C, it has 4 C at 1.90 Å, where C had 4 C at 1.54 Å. At a charge of −1, with two unpaired electrons and 51% of the atoms' spin on one Ag and two C, it has 4 C at 1.88 to 1.90 Å, where C had 4 C at 1.54 Å. At a charge of 0, with three unpaired electrons and 62% of the atoms' spin on one Ag and four C, it has 4 C at 1.89 Å, where C had 4 C at 1.54 Å. At a charge of +1, with two unpaired electrons and 53% of the atoms' spin on one Ag and two C, it has 4 C at 1.89 Å, where C had 4 C at 1.54 Å. At a charge of +2, with one unpaired electron and 59% of the atoms' spin on two C and one Ag, it has 4 C at 1.90 Å, where C had 4 C at 1.54 Å.", "The defect's own relaxation in DD-RSH-CAM gained 0.01 eV at +3, 0.01 eV at +2, 0.01 eV at +1, 0.01 eV at 0, 0.00 eV at −1, 0.00 eV at −2 and 0.00 eV at −3.", "At a charge of −1 the defect can capture a hole from the valence-band top, which frees 3.58 eV. The atoms then move, by 0.9 amu^½ Å in mass-weighted distance, and give 0.14 eV to phonons, so the emission peaks at 3.44 eV. By the forces that set off that motion, the phonons' mean energy is 105 meV, and so the Huang–Rhys factor is 1.3. That makes the band 0.28 eV wide at half its height in the cold, and 0.29 eV at 300 K. The two states' parabolas cross 21.5 eV up, which is the classical barrier to capture without light. Any error in DD-RSH-CAM's gap passes into these energies. Stiff modes rule the phonons' mean energy, so the Huang–Rhys factor is a lower bound. This isn't the light of a transition within Ag's own d or f shells, which wasn't calculated. This hybrid's light, as it's calculated here, wasn't checked against measurement.", "Where Ag has a partly filled d or f shell, its levels are less sure, since its starting structures and spins come from semilocal functionals, and a hybrid too can misplace such a shell."]}, "run_times": ["HSE06 single point, with a search for lower states, in our DFT code (128 atoms): 159 s on 8 vCPUs (AMD EPYC).", "HSE06 relaxation, with a search for lower states, in our DFT code (128 atoms): 114 s on 8 vCPUs (AMD EPYC).", "HSE06 band edges of the host in our DFT code (2 atoms): 4 s on 16 vCPUs (AMD EPYC).", "HSE06 relaxation, with a search for lower states, in our DFT code, 9 runs (128 atoms): 11 to 44 s each on one H200.", "DD-RSH-CAM single point, with a search for lower states, in our DFT code (128 atoms): 202 s on 8 vCPUs (AMD EPYC).", "DD-RSH-CAM relaxation, with a search for lower states, in our DFT code (128 atoms): 118 s on 8 vCPUs (AMD EPYC).", "DD-RSH-CAM band edges of the host in our DFT code (2 atoms): 6 s on 16 vCPUs (AMD EPYC).", "DD-RSH-CAM relaxation, with a search for lower states, in our DFT code, 9 runs (128 atoms): 18 to 44 s each on one H200.", "HSE06 single point, with a search for lower states, in our DFT code (128 atoms): 14 s on one H200.", "DD-RSH-CAM single point, with a search for lower states, in our DFT code (128 atoms): 19 s on one H200.", "HSE06 single point of a reference in our DFT code, 2 runs (1 to 4 atoms): 13 to 16 s each on 8 vCPUs (AMD EPYC).", "r²SCAN single point, with a search for lower states, in our DFT code, 6 runs (128 atoms): 64 to 235 s each on 8 vCPUs (AMD EPYC, Intel Xeon).", "r²SCAN single point of a reference in our DFT code, 2 runs (1 to 4 atoms): 4 to 5 s each on 8 vCPUs (AMD EPYC)."]}